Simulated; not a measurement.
{"formula": "P", "space_group": "Cmce", "property": "point defect", "of": {"defect": "interstitial P"}, "method": {"name": "r²SCAN+rVV10 supercell at one k-point, searched from several starting structures in PBEsol, corrected for its size, and set against HSE06's band edges, with the energies of the states that are stable or nearly so from a larger supercell of 96 atoms", "program": "VASP 6.6.1, with our DFT code for the band edges and the permittivity, and pydefect 0.10.1 for the correction", "known_error": "This sort of defect wasn't checked systematically, but donors' levels deeper than 0.1 eV were 0.4 eV from measured ones on average, and anion vacancies' 0.6 eV; formation energies were 0.5 eV off for Schottky and Frenkel pairs, nearly all in halides, and a like calculation of neutral oxygen vacancies was 0.8 eV off; those tests had no larger supercell and no host whose gap r²SCAN closes."}, "notes": ["Charges from −1 to −3 were calculated, in a supercell of 48 atoms whose images lie 9.9 Å apart. There, at one mean-value k-point, away from Γ, VASP relaxed 13 defect structures with PBEsol, and then, with r²SCAN+rVV10, the best at each charge that the defect held. A relaxation stops, often at its first step in the second functional, once it is predicted to gain under 4 meV more in the first or 8 meV in the second, and that gain is counted. One that runs out of steps may have up to 50 meV left. The size correction (after Kumagai and Oba) uses a static permittivity of 7.0 to 13.4 by axis, from our DFT code's perturbation theory with r²SCAN. That functional gives this crystal next to no gap, so the permittivity is a rough one, from a coarse k-mesh that avoids the points of high symmetry, and with the response to a field in HSE06."], "caution": "Some of these results are doubtful; see the notes after them.", "structure": {"cell": {"a": 3.302, "b": 10.695, "c": 4.467}, "sites": [["P", "8f", 0, 0.0991, 0.0851]], "relaxed_in": "r²SCAN+rVV10", "starting_structure": "a measured one from the Crystallography Open Database"}, "values": {"host_band_gap_eV": 0.4, "stable_charges": [0, -1], "further_charges_may_be_stable": true, "transition_levels": [{"charges": "0/-1", "above_valence_band_eV": 0.02, "below_conduction_band_eV": 0.38, "kind": "shallow acceptor"}], "formation_energy_with_fermi_level_at_valence_band_top_eV": {"0": 2.36, "-1": 2.39, "-2": 3.49}, "formation_energy_with_fermi_level_in_mid_gap_eV": 2.18, "growth_for_these_energies": {"favours_the_defect": "most", "chemical_potentials_from_elements_at_0_K_eV": {"P": 0.0}}}, "ground_state": {"method": "r²SCAN+rVV10", "program": "our DFT code", "energy_above_hull_meV_per_atom": 0, "magnetic_order": "none"}, "notes_on_the_results": {"notes": ["Aligned by the mean electrostatic potential, HSE06's valence-band top lies 0.24 eV below r²SCAN+rVV10's, and its conduction-band bottom 0.16 eV above r²SCAN+rVV10's, whose gap is 0.01 eV with the supercell's settings. Since its bands meet or nearly do, r²SCAN+rVV10's edges needn't be the same states as HSE06's, so whatever rests on them is rough. Unless it is said below, a deep level stays put while those edges move, so its depth changes by that edge's shift.", "With r²SCAN+rVV10, VASP also relaxed the states that are stable or nearly so in a larger supercell, of 96 atoms whose images lie 13.3 Å apart, and corrected them likewise. That changed their energies by −0.04 eV at −1. Left free in that cell, the defect and its images dragged whole layers along, by 0.5 Å at a charge of −1, as one defect in a large crystal couldn't. So that change is from a second relaxation, with the mean position of each layer's distant atoms held in its plane, which ended 0.13 eV higher. In a large crystal the layers' shear near the defect might regain part of that. The results include those changes, while the structures and the energy of any state that wasn't run there are the first cell's. Counting from the valence-band top, the first cell alone gave (0/−1) shallow, about 0.023 eV from the valence-band top by a hydrogen-like model.", "The level (0/−1) is shallow: no supercell had that charge, and a hydrogen-like model with a calculated band mass of 0.17 free-electron masses binds it by roughly 0.023 eV.", "At a charge of −1, it has 3 P at 2.08 to 2.19 Å, and one P atom has moved 1.0 Å away from it.", "No run was made at a charge of 0, so a deeper state there isn't ruled out. No run was made at a positive charge, since the search stops where PBEsol shows no level of the defect's own for more holes, so such a state isn't ruled out.", "With the Fermi level at the valence-band top, the formation energy is 4.66 eV at a charge of −3. By these runs that charge is never stable, and in a larger cell the defect may not keep it.", "With so narrow a gap in r²SCAN the bands are far from parabolic, so the band mass is rough, and so is a shallow level's depth. Only the nearest neighbours are listed, so longer bonds may be left out.", "The remaining notes are on the crystal's structure and ground state.", "The ground state's bands, in r²SCAN+rVV10, touch or overlap only slightly, and that functional can close a real gap."]}, "run_times": {"this_property": ["Our DFT code, r²SCAN single point, 2 runs (4 atoms): 2 s (144 k-points) and 6 s (2,646 k-points) on 4 vCPUs (AMD EPYC).", "Our DFT code, r²SCAN single point with band energies, 3 runs (4 atoms): from 3 s (576 k-points, bands at 4 k-points) to 6 s (576 k-points, bands at 429 k-points) on 4 vCPUs (AMD EPYC), summing to 12 s.", "Our DFT code, r²SCAN single point with band energies (4 atoms, 576 k-points, bands at 1,475 k-points): 5 s on 16 vCPUs (AMD EPYC).", "Our DFT code, HSE06 single point with band energies, 2 runs (4 atoms, 300 k-points): 18 s (bands at 2 k-points) and 21 s (bands at 4 k-points) on 16 vCPUs (AMD EPYC).", "Our DFT code, r²SCAN DFPT permittivity and Born charges with their ground state, stopped by an error (4 atoms, 135 k-points): 3 s on 16 vCPUs (AMD EPYC).", "Our DFT code, HSE06 DFPT permittivity and Born charges with their ground state (4 atoms, 135 k-points): 2.9 min on 16 vCPUs (AMD EPYC).", "Our DFT code, r²SCAN DFPT Γ-point phonons with their ground state (4 atoms, 135 k-points): 45 s on 4 vCPUs (AMD EPYC).", "pydefect, finite-size charge corrections, 18 runs: 2 to 3 s each on 4 vCPUs (AMD EPYC), summing to 42 s.", "Its runs, timed or not, include those on the perfect crystal, and any on an element, but not those behind its hull of competing phases."]}}